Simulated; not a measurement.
{"formula": "Li2Be2S3", "space_group": "C2/c", "property": "Bader charges", "method": {"name": "r²SCAN, with Bader's analysis of the density", "program": "our DFT code", "known_error": "In our tests on over 100 crystals, our DFT code's and VASP's mean charges of an element differed by 0.01 e in the median, and by about 0.3 e at most, in perchlorates, where our DFT code's match a calculation with all the electrons."}, "notes": ["A Bader charge is not an oxidation state: in a salt it's usually smaller, and in an alloy it also counts how the atoms share the space.", "Our own script averages the atoms' charges, and gives any maximum of the density on a bond between two like atoms of a non-metal or metalloid to those atoms.", "The remaining notes are on the crystal's structure and ground state.", "The gap in r²SCAN is typically 20 to 30% too narrow, by our tests."], "structure": {"cell": {"a": 13.329, "b": 11.431, "c": 6.094, "beta": 116.98}, "sites": [["Li", "4e", 0, 0.0707, 0.25], ["Li", "4e", 0, 0.779, 0.25], ["Li", "8f", 0.0984, 0.4166, 0.6527], ["Be", "8f", 0.1862, 0.2363, 0.266], ["Be", "8f", 0.2112, 0.079, 0.7926], ["S", "8f", 0.1164, 0.3853, 0.0589], ["S", "8f", 0.1375, 0.222, 0.5512], ["S", "8f", 0.1506, 0.076, 0.0657]], "relaxed_in": "r²SCAN", "starting_structure": "a calculated one from the Alexandria database"}, "values": {"mean_charges_e": {"Li": 0.9, "Be": 1.68, "S": -1.72}, "mean_basin_volumes_Å3": {"Li": 3.6, "Be": 2.0, "S": 30.8}}, "ground_state": {"method": "r²SCAN", "program": "our DFT code", "energy_above_hull_meV_per_atom": 52, "magnetic_order": "none"}, "run_times": {"this_property": ["Our DFT code, r²SCAN single point with Bader charges (28 atoms, 96 k-points): 16 s on 16 vCPUs (Intel Xeon)."]}}